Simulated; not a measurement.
{"series": "Wet etching by HF, with 3 further water molecules: SiF–CH₂SiH₃, with F or CH₂SiH₃ on the centre", "what_changes": "the number of CH₂SiH₃ groups on the centre", "about": "These values are gathered from the members' own records, and the series may have further members that aren't given here. A pair of members is compared in the methods that have both. The methods disagree on it if two put it in opposite orders, each by more than any stated margin, and it's otherwise too close to tell if one is within that margin. Signs are counted likewise. A percentage is null where the mean size is within the margin. Agreement between methods doesn't show that they're right.", "quantities": [{"quantity": "the free-energy barrier at 25 °C, in kJ/mol, as the largest rise from the separate reactants, their complex or an intermediate", "methods_and_checks": ["Each cluster is a free molecule, whose name gives the bond that breaks after a dash, or as atoms 1 and 2 of its SMILES, and one step's rate isn't a film's etch rate. The functionals' values are def2-TZVPD single points by PySCF 2.15.1, in SMD water unless another continuum is named, on B3LYP-D4's structures, which a learned potential proposed, and with B3LYP-D4's vibrations. Any CCSD(T) is Psi4 1.11's DLPNO, with MP2's correction to the basis limit and ωB97M-V's solvation. The separate reactants are the cluster alone, and the etchant with its waters, each at 1 mol/L but for water, which is pure. Every method's barrier is along the path whose top is the lowest found by ωB97M-V, though it may start from a minimum beside that path, and every method's highest free energy is on that same path, which needn't be the lowest by the other methods. These calculations missed their check against measurements. ωB97M-V's barriers are 13 kJ/mol (17%) off on average for molecules in water, and order 49 of 53 clearly different pairs rightly, but its differences are about as far off as the measured ones are large. Against films' etch rates it's 27 kJ/mol (30%) off for Si, Ge and their compounds, and 44 (54%) too low for metals' oxides. It orders only 24 of 35 clear pairs of films rightly, and wrongly makes nitride faster than silica in dilute HF, and Ge slower than Si in H₂O₂."], "members": [{"member": "SiF₃–CH₂SiH₃", "note": "Associative.", "ωB97M-V": 141.4, "PBE0-D3(BJ)": 139.4, "r²SCAN-D4": 126.0, "LC-ωPBE-D3(BJ)": 141.4, "CCSD(T)": 152.5, "ωB97M-V in C-PCM": 147.7}, {"member": "Si(CH₂SiH₃)F₂–CH₂SiH₃", "note": "Associative.", "ωB97M-V": 156.7, "PBE0-D3(BJ)": 155.9, "r²SCAN-D4": 142.4, "LC-ωPBE-D3(BJ)": 158.2, "ωB97M-V in C-PCM": 163.8}, {"member": "Si(CH₂SiH₃)₂F–CH₂SiH₃", "note": "Associative.", "ωB97M-V": 164.6, "PBE0-D3(BJ)": 164.2, "r²SCAN-D4": 150.9, "LC-ωPBE-D3(BJ)": 174.3, "ωB97M-V in C-PCM": 171.9}], "agreement": {"margin": 4.0, "all methods": {"on_each_member's_sign": {"agree": 3, "disagree": 0}, "on_each_pair's_order": {"agree": 3, "disagree": 0}}, "PBE0-D3(BJ) against ωB97M-V": {"on_each_member's_sign": {"agree": 3, "disagree": 0}, "on_each_pair's_order": {"agree": 3, "disagree": 0}, "mean_difference": -1.07, "mean_absolute_difference_as_percent_of_the_mean_size": 0.7, "mean_absolute_difference_in_changes_between_members_as_percent_of_their_mean_size": 6.9}, "r²SCAN-D4 against ωB97M-V": {"on_each_member's_sign": {"agree": 3, "disagree": 0}, "on_each_pair's_order": {"agree": 3, "disagree": 0}, "mean_difference": -14.5, "mean_absolute_difference_as_percent_of_the_mean_size": 9.4, "mean_absolute_difference_in_changes_between_members_as_percent_of_their_mean_size": 7.3}, "LC-ωPBE-D3(BJ) against ωB97M-V": {"on_each_member's_sign": {"agree": 3, "disagree": 0}, "on_each_pair's_order": {"agree": 3, "disagree": 0}, "mean_difference": 3.73, "mean_absolute_difference_as_percent_of_the_mean_size": 2.4, "mean_absolute_difference_in_changes_between_members_as_percent_of_their_mean_size": 41.8}, "ωB97M-V in C-PCM against ωB97M-V": {"on_each_member's_sign": {"agree": 3, "disagree": 0}, "on_each_pair's_order": {"agree": 3, "disagree": 0}, "mean_difference": 6.9, "mean_absolute_difference_as_percent_of_the_mean_size": 4.5, "mean_absolute_difference_in_changes_between_members_as_percent_of_their_mean_size": 4.3}}}, {"quantity": "the path's highest free energy above the separate reactants at 25 °C, in kJ/mol", "methods_and_checks": ["Each cluster is a free molecule, whose name gives the bond that breaks after a dash, or as atoms 1 and 2 of its SMILES, and one step's rate isn't a film's etch rate. The functionals' values are def2-TZVPD single points by PySCF 2.15.1, in SMD water unless another continuum is named, on B3LYP-D4's structures, which a learned potential proposed, and with B3LYP-D4's vibrations. Any CCSD(T) is Psi4 1.11's DLPNO, with MP2's correction to the basis limit and ωB97M-V's solvation. The separate reactants are the cluster alone, and the etchant with its waters, each at 1 mol/L but for water, which is pure. Every method's barrier is along the path whose top is the lowest found by ωB97M-V, though it may start from a minimum beside that path, and every method's highest free energy is on that same path, which needn't be the lowest by the other methods. These calculations missed their check against measurements. ωB97M-V's barriers are 13 kJ/mol (17%) off on average for molecules in water, and order 49 of 53 clearly different pairs rightly, but its differences are about as far off as the measured ones are large. Against films' etch rates it's 27 kJ/mol (30%) off for Si, Ge and their compounds, and 44 (54%) too low for metals' oxides. It orders only 24 of 35 clear pairs of films rightly, and wrongly makes nitride faster than silica in dilute HF, and Ge slower than Si in H₂O₂."], "members": [{"member": "SiF₃–CH₂SiH₃", "ωB97M-V": 141.4, "PBE0-D3(BJ)": 139.4, "r²SCAN-D4": 126.0, "LC-ωPBE-D3(BJ)": 141.4, "CCSD(T)": 152.5, "ωB97M-V in C-PCM": 147.7}, {"member": "Si(CH₂SiH₃)F₂–CH₂SiH₃", "ωB97M-V": 156.7, "PBE0-D3(BJ)": 155.9, "r²SCAN-D4": 142.4, "LC-ωPBE-D3(BJ)": 158.2, "ωB97M-V in C-PCM": 163.8}, {"member": "Si(CH₂SiH₃)₂F–CH₂SiH₃", "ωB97M-V": 164.6, "PBE0-D3(BJ)": 164.2, "r²SCAN-D4": 150.9, "LC-ωPBE-D3(BJ)": 174.3, "ωB97M-V in C-PCM": 171.9}], "agreement": {"margin": 4.0, "all methods": {"on_each_member's_sign": {"agree": 3, "disagree": 0}, "on_each_pair's_order": {"agree": 3, "disagree": 0}}, "PBE0-D3(BJ) against ωB97M-V": {"on_each_member's_sign": {"agree": 3, "disagree": 0}, "on_each_pair's_order": {"agree": 3, "disagree": 0}, "mean_difference": -1.07, "mean_absolute_difference_as_percent_of_the_mean_size": 0.7, "mean_absolute_difference_in_changes_between_members_as_percent_of_their_mean_size": 6.9}, "r²SCAN-D4 against ωB97M-V": {"on_each_member's_sign": {"agree": 3, "disagree": 0}, "on_each_pair's_order": {"agree": 3, "disagree": 0}, "mean_difference": -14.5, "mean_absolute_difference_as_percent_of_the_mean_size": 9.4, "mean_absolute_difference_in_changes_between_members_as_percent_of_their_mean_size": 7.3}, "LC-ωPBE-D3(BJ) against ωB97M-V": {"on_each_member's_sign": {"agree": 3, "disagree": 0}, "on_each_pair's_order": {"agree": 3, "disagree": 0}, "mean_difference": 3.73, "mean_absolute_difference_as_percent_of_the_mean_size": 2.4, "mean_absolute_difference_in_changes_between_members_as_percent_of_their_mean_size": 41.8}, "ωB97M-V in C-PCM against ωB97M-V": {"on_each_member's_sign": {"agree": 3, "disagree": 0}, "on_each_pair's_order": {"agree": 3, "disagree": 0}, "mean_difference": 6.9, "mean_absolute_difference_as_percent_of_the_mean_size": 4.5, "mean_absolute_difference_in_changes_between_members_as_percent_of_their_mean_size": 4.3}}}, {"quantity": "the free energy of the whole reaction with the neutral reagent, between separate molecules with no explicit water at 25 °C, in kJ/mol", "methods_and_checks": ["Each cluster is a free molecule, whose name gives the bond that breaks after a dash, or as atoms 1 and 2 of its SMILES, and one step's rate isn't a film's etch rate. The functionals' values are def2-TZVPD single points by PySCF 2.15.1, in SMD water unless another continuum is named, on B3LYP-D4's structures, which a learned potential proposed, and with B3LYP-D4's vibrations. Any CCSD(T) is Psi4 1.11's DLPNO, with MP2's correction to the basis limit and ωB97M-V's solvation. The separate reactants are the cluster alone, and the etchant with its waters, each at 1 mol/L but for water, which is pure.", "Against eight measured equilibria, ωB97M-V's net reactions are 28 kJ/mol (109%) too favourable for the four in which HF replaces a borate's OH, and 6 (47%) off on average for the rest.", "Against the NBS tables (Wagman et al., J. Phys. Chem. Ref. Data 11, Suppl. 2, 1982), ωB97M-V in SMD hydrates a lone HF 14 kJ/mol (43%) too weakly, and a water 4 kJ/mol (16%) too strongly, which by itself makes the side with HF too high."], "members": [{"member": "SiF₃–CH₂SiH₃", "ωB97M-V": -93.4, "PBE0-D3(BJ)": -87.0, "r²SCAN-D4": -101.4, "LC-ωPBE-D3(BJ)": -84.6, "CCSD(T)": -98.6, "ωB97M-V in C-PCM": -98.2}, {"member": "Si(CH₂SiH₃)F₂–CH₂SiH₃", "ωB97M-V": -121.1, "PBE0-D3(BJ)": -113.4, "r²SCAN-D4": -127.4, "LC-ωPBE-D3(BJ)": -112.1, "CCSD(T)": -122.4, "ωB97M-V in C-PCM": -124.7}, {"member": "Si(CH₂SiH₃)₂F–CH₂SiH₃", "ωB97M-V": -131.1, "PBE0-D3(BJ)": -121.5, "r²SCAN-D4": -137.6, "LC-ωPBE-D3(BJ)": -120.3, "CCSD(T)": -130.5, "ωB97M-V in C-PCM": -134.6}], "agreement": {"margin": 4.0, "all methods": {"on_each_member's_sign": {"agree": 3, "disagree": 0}, "on_each_pair's_order": {"agree": 3, "disagree": 0}}, "PBE0-D3(BJ) against ωB97M-V": {"on_each_member's_sign": {"agree": 3, "disagree": 0}, "on_each_pair's_order": {"agree": 3, "disagree": 0}, "mean_difference": 7.9, "mean_absolute_difference_as_percent_of_the_mean_size": 6.9, "mean_absolute_difference_in_changes_between_members_as_percent_of_their_mean_size": 8.5}, "r²SCAN-D4 against ωB97M-V": {"on_each_member's_sign": {"agree": 3, "disagree": 0}, "on_each_pair's_order": {"agree": 3, "disagree": 0}, "mean_difference": -6.93, "mean_absolute_difference_as_percent_of_the_mean_size": 6.0, "mean_absolute_difference_in_changes_between_members_as_percent_of_their_mean_size": 4.5}, "LC-ωPBE-D3(BJ) against ωB97M-V": {"on_each_member's_sign": {"agree": 3, "disagree": 0}, "on_each_pair's_order": {"agree": 3, "disagree": 0}, "mean_difference": 9.53, "mean_absolute_difference_as_percent_of_the_mean_size": 8.3, "mean_absolute_difference_in_changes_between_members_as_percent_of_their_mean_size": 5.3}, "CCSD(T) against ωB97M-V": {"on_each_member's_sign": {"agree": 3, "disagree": 0}, "on_each_pair's_order": {"agree": 3, "disagree": 0}, "mean_difference": -1.97, "mean_absolute_difference_as_percent_of_the_mean_size": 2.1, "mean_absolute_difference_in_changes_between_members_as_percent_of_their_mean_size": 15.4}, "ωB97M-V in C-PCM against ωB97M-V": {"on_each_member's_sign": {"agree": 3, "disagree": 0}, "on_each_pair's_order": {"agree": 3, "disagree": 0}, "mean_difference": -3.97, "mean_absolute_difference_as_percent_of_the_mean_size": 3.4, "mean_absolute_difference_in_changes_between_members_as_percent_of_their_mean_size": 3.4}}}]}